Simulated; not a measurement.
{"formula": "Ba2TiS4", "space_group": "Pnma", "property": "point defect", "of": {"defect": "K on Ba's site", "site": ["Ba", "4c", 0.367, 0.25, 0.9168]}, "method": {"name": "r²SCAN+rVV10 supercell at one k-point, searched from several starting structures in PBEsol, corrected for its size, and set against HSE06's band edges", "program": "VASP 6.6.1, with our DFT code for the band edges and the permittivity, and pydefect 0.10.1 for the correction", "known_error": "Twenty-four acceptors' levels were 0.26 eV from measured ones on average, and mostly too deep; formation energies were 0.5 eV off for Schottky and Frenkel pairs, nearly all in halides, and a like calculation of neutral oxygen vacancies was 0.8 eV off."}, "notes": ["Only the nearest neighbours are listed, so longer bonds may be left out.", "The remaining notes are on the crystal's structure and ground state.", "The gap in r²SCAN+rVV10 is typically 20 to 30% too narrow, by our tests."], "caution": "Some of these results are doubtful; see the notes after them.", "values": {"stable_charges": null, "transition_levels": null, "formation_energy_with_fermi_level_at_valence_band_top_eV": null, "formation_energy_with_fermi_level_in_mid_gap_eV": null}, "structure": {"cell": {"a": 9.083, "b": 6.815, "c": 12.329}, "sites": [["Ba", "4c", 0.0246, 0.25, 0.1734], ["Ba", "4c", 0.367, 0.25, 0.9168], ["Ti", "4c", 0.2721, 0.25, 0.5737], ["S", "4c", 0.0187, 0.25, 0.9067], ["S", "4c", 0.1927, 0.25, 0.4009], ["S", "8d", 0.1672, 0.5096, 0.6503]], "relaxed_in": "r²SCAN+rVV10", "starting_structure": "a measured one from the Crystallography Open Database"}, "ground_state": {"method": "r²SCAN+rVV10", "program": "our DFT code", "energy_above_hull_meV_per_atom": 0, "magnetic_order": "none"}, "notes_on_the_results": {"notes": ["Charges from +1 to −1 were calculated, in a supercell of 56 atoms whose images lie 11.4 Å apart. There, at one mean-value k-point, away from Γ, VASP relaxed nine defect structures with PBEsol, and then, with r²SCAN+rVV10, the best at each charge that the defect held. A relaxation stops, often at its first step in the second functional, once it is predicted to gain under 4 meV more in the first or 8 meV in the second, and that gain is counted. One that runs out of steps may have up to 50 meV left. The size correction (after Kumagai and Oba) uses a static permittivity of 12 to 20 by axis. Of two sites it is on the one that is lowest at a charge of −1, by 0.32 eV in PBEsol. Its other charges were started only there, and on another site its levels may differ.", "The band edges are HSE06's, by our DFT code, 3.0 eV apart. Aligned by the mean electrostatic potential, HSE06's valence-band top lies 0.33 eV below r²SCAN+rVV10's, and its conduction-band bottom 0.26 eV above r²SCAN+rVV10's, whose gap is 2.37 eV with the supercell's settings. Unless it is said below, a deep level stays put while those edges move, so its depth changes by that edge's shift.", "The defect's levels aren't settled, since at a charge of +1 the whole cell rearranged. Started from the same rearrangement, the perfect supercell gains nothing that matters in PBEsol, so the rearrangement is the defect's own, and reaches too far for this cell.", "The study goes on without counting those runs of the defect, so none of the numbers below is settled. That leaves no calculated state at a charge of +1, though one there may be stable. It may lie far lower, so any formation energy below may be far too high, and any charge beyond those that were calculated is a guess. As the Fermi level rises through the gap, the defect's charge goes from 0 to −1. (0/−1) lies 0.52 eV above the valence-band top and 2.43 eV below the conduction-band bottom: its hole traps itself on a pair of S that were 3.49 Å apart, though it is at the point of spreading. That comes from the closed shell's own orbital, counted from the band edge, which avoids the self-interaction that spreads such a carrier. This level moves with that edge, so HSE06's shift is no part of its depth. In our tests a carrier that spreads this far over its neighbours came out 0.2 to 0.3 eV too deep in a cell of the usual size.", "At a charge of −1, it has 8 S at 3.19 to 3.72 Å and 1 Ti at 3.67 Å, where Ba had 8 S at 3.17 to 3.71 Å and 1 Ti at 3.68 Å. At a charge of 0 the defect has the trapped hole. It is shared by two S, which close from 3.49 to 3.33 Å and hold 26% and 25% of its orbital. Farther out, one Ba at 5.90 Å moves most, by 0.39 Å.", "Formation energy, not settled: −0.20 eV with the Fermi level in mid-gap (0.76 eV at the valence-band top and −1.68 eV at the conduction-band bottom), under the conditions of growth that favour the defect most, with chemical potentials, counted from the elements at 0 K, of −2.34 eV for K and −4.97 eV for Ba, in equilibrium with solid BaS₃ from the Materials Project, solid K₂TiS₃ from the Materials Project and solid K₄Ti₃S₁₄ from the Materials Project. Where the energy is below zero, the defect would form until it had moved the Fermi level.", "At a charge of 0 the defect can capture an electron from the conduction-band bottom, which frees 2.43 eV. Its luminescence isn't settled, since its levels aren't, so these numbers are only for information. The atoms then move, by 5.6 amu^½ Å in mass-weighted distance, and give 0.45 eV to phonons, so the emission peaks at 1.98 eV. Of that relaxation, 0.19 eV is the correction for the cell's size, mostly for the ions' polarisation beyond it. The motion and its forces are only those within the cell. By the forces that set off that motion, the phonons' mean energy is 29 meV, and so the Huang–Rhys factor is 16. That makes the band 0.27 eV wide at half its height in the cold, and 0.38 eV at 300 K. The two states' parabolas cross 2.2 eV up, which is the classical barrier to capture without light. Any error in HSE06's gap passes into these energies.", "At a charge of +1 at least one starting structure didn't settle, or rearranged the whole cell, and is left out.", "These further numbers aren't settled. A state at a charge of +1 isn't counted, since the whole cell rearranged. If it is counted, then by r²SCAN+rVV10's own states, at +1 and −1, without the trapped one, (+1/−1) lies 0.55 eV above the valence-band top.", "The remaining notes are on the crystal's structure and ground state.", "Learned potentials relaxed some other structures of this formula and put them higher, and DFT didn't calculate them, so one may still be lower."]}, "run_times": {"this_property": ["Our DFT code, r²SCAN single point (28 atoms, 18 k-points): 20 s on 4 vCPUs (AMD EPYC).", "Our DFT code, r²SCAN single point (28 atoms, 48 k-points): 13 s on 16 vCPUs (AMD EPYC).", "Our DFT code, r²SCAN single point with band energies, 2 runs (28 atoms, 18 k-points): 13 s (bands at 19 k-points) and 23 s (bands at 44 k-points) on 16 vCPUs (AMD EPYC).", "Our DFT code, HSE06 single point with band energies (28 atoms, 18 k-points, bands at 1 k-point): 3.7 min on 32 vCPUs (AMD EPYC).", "Our DFT code, r²SCAN single point with band energies (28 atoms, 32 k-points, bands at 4 k-points): 14 s on 16 vCPUs (AMD EPYC).", "Our DFT code, r²SCAN DFPT Γ-point phonons, permittivity and Born charges with their ground state (28 atoms, 24 k-points, further k-points of its own for the field's response): 1.8 min on 16 vCPUs (AMD EPYC).", "pydefect, finite-size charge corrections, 18 runs: 2 to 4 s each on 4 vCPUs (Intel Xeon), summing to 42 s.", "Its runs, timed or not, include those on the perfect crystal, and any on an element, but not those behind its hull of competing phases."]}}